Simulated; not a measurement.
{"series": "Core levels after a step on several surfaces: SiHCl₃ binds at X–H and loses Cl as HCl", "what_changes": "the surface", "about": "These values are gathered from the members' own records, and the series may have further members that aren't given here. A pair of members is compared in the methods that have both. The methods disagree on it if two put it in opposite orders, each by more than any stated margin, and it's otherwise too close to tell if one is within that margin. Signs are counted likewise. A percentage is null where the mean size is within the margin. Agreement between methods doesn't show that they're right.", "quantities": [{"quantity": "Si 2p3/2 binding energy from the clean face's vacuum level, in eV", "methods_and_checks": ["Plane-wave PAW DFT in VASP 6.6.1, as the difference of total energies with and without a core hole, corrected on a surface for the hole's periodic images. Each functional takes the same structure, which r²SCAN+rVV10 in our DFT code relaxed, mostly from a learned potential's proposal. Each element's binding energies are tied to one measured line, so the functionals' agreement on their size shows little, and it's their changes between members that test them. The runs have a frozen core, and on our test molecules r²SCAN's 2p shifts of Al, Si, P and S were on average 6 to 7% larger than all-electron PySCF's, by up to 0.6 eV, and some metals' were off by as large a share or more. A small shift whose initial- and final-state parts nearly cancel can be off by a larger one. A member with unlike atoms of an element gives the sort that its note names. Unless the quantity names an element, that atom can be of another element from one member to the next, as the one that binds comes first. Outside metals each face has its own zero, its vacuum level, so a change of binding energy between faces includes that of their potentials, and spectra wouldn't show it as it stands. Members can differ in their site and coverage, and their own records have the known errors."], "members": [{"member": "Si(100)-(2×1), with one H on each dimer atom", "note": "2p3/2 of Si in Cl2HSi, bonded to H and 2 Cl, and to Si of the surface; its sort is unchecked against measurements", "r²SCAN": 106.4, "HSE06": 106.46, "PBEsol": 106.29}, {"member": "amorphous SiO₂ with 4.1 OH per nm²", "note": "2p3/2 of Si in Cl2HSi, bonded to H and 2 Cl, and to O of the surface; its sort is unchecked against measurements", "r²SCAN": 109.06, "HSE06": 109.12, "PBEsol": 108.85}, {"member": "hydroxylated α-Al₂O₃(0001), with 15.3 bridging OH per nm²", "note": "2p3/2 of Si in Cl2HSi, bonded to H and 2 Cl, and to O of the surface; its sort is unchecked against measurements", "r²SCAN": 106.77, "HSE06": 106.82, "PBEsol": 106.59}, {"member": "α-cristobalite SiO₂(101) with 4.9 single silanols per nm²", "note": "2p3/2 of Si in Cl2HSi, bonded to H and 2 Cl, and to O of the surface; its sort is unchecked against measurements", "r²SCAN": 109.32, "HSE06": 109.38, "PBEsol": 109.12}, {"member": "β-Si₃N₄(0001) with 6.0 NH₂ and 6.0 NH per nm²", "note": "2p3/2 of Si in Cl2HSi, bonded to H and 2 Cl, and to N of the surface; its sort is unchecked against measurements", "r²SCAN": 106.66, "HSE06": 106.72, "PBEsol": 106.48}], "agreement": {"margin": 0.1, "all methods": {"on_each_member's_sign": {"agree": 5, "disagree": 0}, "on_each_pair's_order": {"agree": 9, "disagree": 0, "too_close_to_tell": 1}}, "HSE06 against r²SCAN": {"on_each_member's_sign": {"agree": 5, "disagree": 0}, "on_each_pair's_order": {"agree": 9, "disagree": 0, "too_close_to_tell": 1}, "mean_difference": 0.058, "mean_absolute_difference_as_percent_of_the_mean_size": 0.1, "mean_absolute_difference_in_changes_between_members_as_percent_of_their_mean_size": 0.2}, "PBEsol against r²SCAN": {"on_each_member's_sign": {"agree": 5, "disagree": 0}, "on_each_pair's_order": {"agree": 10, "disagree": 0}, "mean_difference": -0.176, "mean_absolute_difference_as_percent_of_the_mean_size": 0.2, "mean_absolute_difference_in_changes_between_members_as_percent_of_their_mean_size": 2.7}}}, {"quantity": "Cl 2p3/2 binding energy from the clean face's vacuum level, in eV", "methods_and_checks": ["Plane-wave PAW DFT in VASP 6.6.1, as the difference of total energies with and without a core hole, corrected on a surface for the hole's periodic images. Each functional takes the same structure, which r²SCAN+rVV10 in our DFT code relaxed, mostly from a learned potential's proposal. Each element's binding energies are tied to one measured line, so the functionals' agreement on their size shows little, and it's their changes between members that test them. The runs have a frozen core, and on our test molecules r²SCAN's 2p shifts of Al, Si, P and S were on average 6 to 7% larger than all-electron PySCF's, by up to 0.6 eV, and some metals' were off by as large a share or more. A small shift whose initial- and final-state parts nearly cancel can be off by a larger one. A member with unlike atoms of an element gives the sort that its note names. Unless the quantity names an element, that atom can be of another element from one member to the next, as the one that binds comes first. Outside metals each face has its own zero, its vacuum level, so a change of binding energy between faces includes that of their potentials, and spectra wouldn't show it as it stands. Members can differ in their site and coverage, and their own records have the known errors."], "members": [{"member": "Si(100)-(2×1), with one H on each dimer atom", "note": "2p3/2 of Cl in Cl2HSi, bonded to Si; its sort is unchecked against measurements", "r²SCAN": 204.45, "HSE06": 204.42, "PBEsol": 204.4}, {"member": "amorphous SiO₂ with 4.1 OH per nm²", "note": "2p3/2 of Cl in Cl2HSi, bonded to Si; its sort is unchecked against measurements", "r²SCAN": 206.16, "HSE06": 206.15, "PBEsol": 206.1}, {"member": "hydroxylated α-Al₂O₃(0001), with 15.3 bridging OH per nm²", "note": "2p3/2 of Cl in Cl2HSi, bonded to Si; its sort is unchecked against measurements", "r²SCAN": 204.1, "HSE06": 204.07, "PBEsol": 204.08}, {"member": "α-cristobalite SiO₂(101) with 4.9 single silanols per nm²", "note": "2p3/2 of Cl in Cl2HSi, bonded to Si; its sort is unchecked against measurements", "r²SCAN": 206.47, "HSE06": 206.47, "PBEsol": 206.42}, {"member": "β-Si₃N₄(0001) with 6.0 NH₂ and 6.0 NH per nm²", "note": "2p3/2 of Cl in Cl2HSi, bonded to Si; its sort is unchecked against measurements", "r²SCAN": 204.24, "HSE06": 204.22, "PBEsol": 204.19}], "agreement": {"margin": 0.1, "all methods": {"on_each_member's_sign": {"agree": 5, "disagree": 0}, "on_each_pair's_order": {"agree": 10, "disagree": 0}}, "HSE06 against r²SCAN": {"on_each_member's_sign": {"agree": 5, "disagree": 0}, "on_each_pair's_order": {"agree": 10, "disagree": 0}, "mean_difference": -0.018, "mean_absolute_difference_as_percent_of_the_mean_size": 0.0, "mean_absolute_difference_in_changes_between_members_as_percent_of_their_mean_size": 1.2}, "PBEsol against r²SCAN": {"on_each_member's_sign": {"agree": 5, "disagree": 0}, "on_each_pair's_order": {"agree": 10, "disagree": 0}, "mean_difference": -0.046, "mean_absolute_difference_as_percent_of_the_mean_size": 0.0, "mean_absolute_difference_in_changes_between_members_as_percent_of_their_mean_size": 1.2}}}, {"quantity": "shift from the substrate's own line, of a surface atom that the species has changed, in eV", "methods_and_checks": ["Plane-wave PAW DFT in VASP 6.6.1, as the difference of total energies with and without a core hole, corrected on a surface for the hole's periodic images. Each functional takes the same structure, which r²SCAN+rVV10 in our DFT code relaxed, mostly from a learned potential's proposal. Each element's binding energies are tied to one measured line, so the functionals' agreement on their size shows little, and it's their changes between members that test them. The runs have a frozen core, and on our test molecules r²SCAN's 2p shifts of Al, Si, P and S were on average 6 to 7% larger than all-electron PySCF's, by up to 0.6 eV, and some metals' were off by as large a share or more. A small shift whose initial- and final-state parts nearly cancel can be off by a larger one. A member with unlike atoms of an element gives the sort that its note names. Unless the quantity names an element, that atom can be of another element from one member to the next, as the one that binds comes first. Outside metals each face has its own zero, its vacuum level, so a change of binding energy between faces includes that of their potentials, and spectra wouldn't show it as it stands. Members can differ in their site and coverage, and their own records have the known errors."], "members": [{"member": "Si(100)-(2×1), with one H on each dimer atom", "note": "2p3/2 of surface Si bonded to 3 Si, and to Si of the species; its sort is unchecked against measurements", "r²SCAN": 0.17, "HSE06": 0.19, "PBEsol": 0.16}, {"member": "amorphous SiO₂ with 4.1 OH per nm²", "note": "1s of surface O bonded to Si, and to Si of the species; its sort is unchecked against measurements", "r²SCAN": 0.31, "HSE06": 0.32, "PBEsol": 0.33}, {"member": "hydroxylated α-Al₂O₃(0001), with 15.3 bridging OH per nm²", "note": "1s of surface O bonded to 2 Al, and to Si of the species; its sort is unchecked against measurements", "r²SCAN": 1.16, "HSE06": 1.16, "PBEsol": 1.11}, {"member": "α-cristobalite SiO₂(101) with 4.9 single silanols per nm²", "note": "1s of surface O bonded to Si, and to Si of the species; its sort is unchecked against measurements", "r²SCAN": 0.66, "HSE06": 0.64, "PBEsol": 0.67}, {"member": "β-Si₃N₄(0001) with 6.0 NH₂ and 6.0 NH per nm²", "note": "1s of surface N bonded to H and Si, and to Si of the species; its sort is unchecked against measurements", "r²SCAN": 1.26, "HSE06": 1.26, "PBEsol": 1.19}], "agreement": {"margin": 0.1, "all methods": {"on_each_member's_sign": {"agree": 5, "disagree": 0}, "on_each_pair's_order": {"agree": 9, "disagree": 0, "too_close_to_tell": 1}}, "HSE06 against r²SCAN": {"on_each_member's_sign": {"agree": 5, "disagree": 0}, "on_each_pair's_order": {"agree": 9, "disagree": 0, "too_close_to_tell": 1}, "mean_difference": 0.002, "mean_absolute_difference_as_percent_of_the_mean_size": 1.4, "mean_absolute_difference_in_changes_between_members_as_percent_of_their_mean_size": 3.0}, "PBEsol against r²SCAN": {"on_each_member's_sign": {"agree": 5, "disagree": 0}, "on_each_pair's_order": {"agree": 9, "disagree": 0, "too_close_to_tell": 1}, "mean_difference": -0.02, "mean_absolute_difference_as_percent_of_the_mean_size": 4.5, "mean_absolute_difference_in_changes_between_members_as_percent_of_their_mean_size": 7.9}}}]}